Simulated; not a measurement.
{"material": "amorphous B₆₁P₂₂Ca₁₇ oxide", "nominal_atomic_percent": {"B": 23.15, "Ca": 6.45, "O": 62.05, "P": 8.35}, "how_its_cells_were_made": "The learned potential PET-MAD-S 1.6 cooled 6 melts of about 102 atoms (starting temperature 2900 to 3600 K) at 79 to 98 K/ps, with its pressure corrected to DFT's, to 45% of their starting temperature, and then to 300 K in a few ps. VASP, in r²SCAN+rVV10 without spin, then relaxed each glass's atoms and volume at 0 K. Springs kept the hot anions from pairing. So fast a quench leaves more disorder than a real glass has, and the composition may really crystallise or unmix.", "cell": "Number 5 of 6. One cell's values scatter about the glass's.", "atoms_in_the_cell": {"B": 24, "Ca": 7, "O": 63, "P": 8}, "structure": {"method": "A learned potential's quench, last relaxed in r²SCAN+rVV10 by our DFT code.", "cubic_cell_side_angstrom": 10.888, "positions_angstrom": {"B": [[7.59, 3.92, 1.34], [6.76, 1.68, 0.63], [7.95, 3.48, 3.21], [0.56, 0.84, 4.37], [1.73, 10.0, 5.69], [7.13, 5.39, 9.0], [1.52, 9.4, 2.59], [1.65, 0.47, 7.68], [1.56, 7.89, 4.57], [9.5, 8.33, 7.26], [3.18, 2.27, 8.42], [8.94, 2.89, 5.43], [0.04, 10.4, 9.27], [0.07, 0.23, 1.98], [10.86, 6.77, 5.94], [0.33, 3.88, 8.99], [7.68, 1.14, 6.71], [7.74, 9.64, 6.18], [2.65, 4.55, 9.49], [10.83, 4.32, 6.46], [9.02, 7.0, 9.34], [2.4, 0.26, 1.29], [1.88, 8.94, 10.21], [4.72, 0.11, 0.46]], "Ca": [[1.71, 6.43, 1.55], [5.75, 2.83, 9.21], [5.12, 3.53, 3.87], [6.63, 8.3, 1.35], [10.86, 3.03, 1.35], [8.99, 2.45, 8.72], [4.8, 0.39, 6.27]], "O": [[3.76, 2.69, 2.28], [4.26, 1.92, 7.78], [5.43, 1.15, 3.97], [7.6, 4.22, 8.65], [8.84, 1.85, 6.33], [9.72, 7.79, 8.48], [9.72, 0.11, 9.61], [4.96, 9.82, 8.01], [10.63, 3.27, 10.03], [7.0, 1.53, 7.76], [10.44, 5.48, 1.6], [7.29, 0.02, 5.97], [1.35, 4.18, 5.92], [3.44, 5.11, 2.88], [2.18, 8.07, 0.23], [4.59, 7.62, 9.09], [8.13, 9.66, 0.23], [6.83, 10.0, 3.4], [9.73, 0.51, 1.23], [9.69, 6.63, 10.47], [3.34, 3.4, 9.28], [10.85, 1.1, 3.2], [3.35, 2.89, 5.17], [10.22, 7.98, 6.17], [0.64, 9.57, 10.14], [5.1, 10.53, 1.83], [3.37, 5.65, 10.03], [0.77, 10.46, 4.84], [4.94, 9.65, 10.56], [7.24, 8.6, 5.42], [5.67, 5.4, 9.22], [2.8, 9.39, 9.2], [7.0, 1.2, 2.02], [3.35, 0.49, 0.37], [5.24, 6.71, 0.48], [1.02, 1.86, 5.2], [1.98, 4.11, 1.09], [0.26, 9.74, 2.26], [2.36, 10.84, 6.61], [10.54, 5.71, 6.67], [1.98, 1.59, 8.38], [1.17, 0.85, 1.19], [2.07, 8.7, 5.57], [6.92, 4.25, 2.69], [0.89, 6.76, 4.91], [2.58, 10.2, 2.31], [5.98, 7.64, 3.45], [7.92, 3.0, 4.49], [5.59, 1.13, 10.89], [10.72, 3.62, 7.73], [1.39, 4.78, 9.15], [8.63, 9.39, 7.17], [0.49, 10.7, 8.02], [7.72, 6.62, 9.09], [7.97, 1.28, 10.66], [8.73, 3.21, 2.13], [1.74, 8.16, 3.23], [4.88, 9.41, 4.97], [6.75, 3.11, 0.54], [9.91, 3.79, 5.45], [1.6, 3.48, 3.43], [8.13, 5.01, 0.59], [8.53, 7.19, 1.76]], "P": [[4.74, 6.36, 10.03], [6.01, 0.36, 2.85], [4.35, 9.21, 9.21], [1.89, 3.13, 4.96], [2.82, 3.85, 2.32], [6.09, 8.82, 4.34], [9.2, 6.1, 1.0], [8.86, 0.04, 0.07]]}}, "density": {"method": "The volume that VASP's r²SCAN+rVV10 gave after the learned potential's quench.", "known_error": "It was 4% from the measured density (root mean square) in 45 oxide glasses and dense films.", "g_per_cm3": 2.31}, "thermal_conductivity": {"method": "Calculated by the harmonic theory of Allen and Feldman, in r²SCAN+rVV10 without spin, by our plane-wave PAW DFT code. That relaxed the cell's atoms again at its volume, to 0.003 eV/Å, and found its force constants by perturbation theory, at 500 eV and Γ. They were interpolated to 4×4×4 wavevectors, with the long-ranged forces of the Born charges. A mode's diffusivity sums its couplings to the others by the heat flux, and we gave that sum's delta function a Gaussian's standard deviation of 1.7 meV, which is four spacings of the lower half of the modes. The modes have Bose–Einstein statistics, and the structure is frozen at every temperature. Anharmonicity, the long free paths of sound waves, any electrons' heat and a film's interfaces are left out.", "known_error": "It usually reads low, and it failed its check on films. For about 55 bulk oxide glasses at room temperature, it gave a median 0.8 of the measured value, and 0.65 to 1.1 for eight in ten. About a quarter of those were measured as diffusivities, which we multiplied by our own heat capacities. For 19 oxide and nitride films the median was 0.8 too, but that range was 0.5 to 1.6, and it predicted the changes between one laboratory's films no better than assuming none. In–Zn and In–Ga–Zn oxides read 0.45 to 0.75, and no oxide of Hf or Zr could be checked. Other temperatures are nearly unchecked, and the cold values can be much lower still, as Si₃N₄'s was at 100 K.", "at_300_k_w_per_m_k": 0.601, "along_x_y_and_z_at_300_k_w_per_m_k": [0.639, 0.624, 0.539], "by_temperature_w_per_m_k": {"100 K": 0.313, "150 K": 0.414, "200 K": 0.49, "250 K": 0.551, "300 K": 0.601, "400 K": 0.676, "500 K": 0.729, "600 K": 0.766}}, "dielectric_response": {"method": "Perturbation theory in r²SCAN+rVV10 by our DFT code, on a shifted 2×2×2 mesh, with the ions' part from the harmonic modes at Γ. One soft mode can dominate that part in a cell.", "known_error": "These weren't themselves checked against measurements. In 356 oxide cells both constants were a median 2% above those of a method in VASP, whose static constant erred by about 25% against measured oxides. That one was 1.6 to 1.8 times too high for five of nine films with much La or Zr, and only 0.4 to 0.6 of the four highest measured constants, those of Nb₂O₅, SrTa₂O₆, LaLuO₃ and a bismuth borate.", "electronic_dielectric_constant": 2.35, "static_dielectric_constant": 5.07, "mean_born_charges_e": {"B": 2.28, "Ca": 2.39, "O": -1.57, "P": 3.4}}, "run_times": ["r²SCAN+rVV10 relaxation, perturbation theory with a field and Allen–Feldman sums in our DFT code (102 atoms): 414 s on 16 vCPUs (AMD EPYC)."]}